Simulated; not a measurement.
{"formula": "Sr2AgSn", "space_group": "Fm-3m", "property": "Bader charges", "method": {"name": "r²SCAN, with Bader's analysis of the density", "program": "our DFT code", "known_error": "In our tests on over 100 crystals, our DFT code's and VASP's mean charges of an element differed by 0.01 e in the median, and by about 0.3 e at most, in perchlorates, where our DFT code's match a calculation with all the electrons."}, "notes": ["A Bader charge is not an oxidation state: in a salt it's usually smaller, and in an alloy it also counts how the atoms share the space.", "Our own script averages the atoms' charges, and gives any maximum of the density on a bond between two like atoms of a non-metal or metalloid to those atoms.", "Electrons between the atoms, as in an electride, count as an atom's unless the density has a maximum there.", "The values leave out spin–orbit coupling."], "values": {"mean_charges_e": {"Sr": 1.33, "Ag": -0.9, "Sn": -1.75}, "mean_basin_volumes_Å3": {"Sr": 21.1, "Ag": 35.2, "Sn": 47.9}}, "structure": {"cell": {"a": 7.944}, "sites": [["Sr", "8c", 0.25, 0.25, 0.25], ["Ag", "4a", 0, 0, 0], ["Sn", "4b", 0.5, 0.5, 0.5]], "relaxed_in": "r²SCAN", "starting_structure": "a calculated one from the Alexandria database"}, "ground_state": {"method": "r²SCAN", "program": "our DFT code", "energy_above_hull_meV_per_atom": 65, "magnetic_order": "none"}, "run_times": {"this_property": ["Our DFT code, r²SCAN single point with Bader charges (4 atoms, 12×12×12 k-mesh): 9 s on 4 vCPUs (AMD EPYC)."]}}